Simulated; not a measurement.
{"formula": "SrLaCu2Sb2", "space_group": "P-3m1", "property": "plasma frequency and Fermi velocity", "method": {"name": "r²SCAN+rVV10", "program": "The DFT code and BoltzTraP2 26.3.1", "known_error": "In our tests on 28 metals, its plasma frequencies missed the measured ones by 13% in the median and were mostly too high, most of all in the magnets Fe and FeSn, at 1.7 and 2.6 times the measured."}, "notes": ["BoltzTraP2 interpolated the bands from 415 irreducible k-points. The sums over the Fermi surface are at 300 K, without spin–orbit coupling. The plasma frequency is Drude's, unscreened. All electrons are taken to have one mean free path λ, which isn't calculated. Correlations that make electrons heavier are left out."], "values": {"plasma_frequency_eV": 2.43, "rms_fermi_velocity_1e5_m_per_s": 3.82, "resistivity_times_mean_free_path_1e-16_ohm_m2": 33.6, "lowest_plasma_frequency_eV": 1.0, "highest_plasma_frequency_eV": 2.89, "resistivity_times_mean_free_path_along_best_axis_1e-16_ohm_m2": 24.2, "resistivity_times_mean_free_path_along_worst_axis_1e-16_ohm_m2": 153}, "structure": {"cell": {"a": 4.429, "c": 8.866}, "sites": [["Sr", "1a", 0, 0, 0], ["La", "1b", 0, 0, 0.5], ["Cu", "2d", "1/3", "2/3", 0.278], ["Sb", "2d", "1/3", "2/3", 0.7481]], "relaxed_in": "r²SCAN+rVV10", "starting_structure": "a calculated one from the Alexandria database"}, "ground_state": {"method": "r²SCAN+rVV10", "program": "dft", "energy_above_hull_meV_per_atom": 49, "magnetic_order": "none"}, "notes_on_the_results": {"notes": ["The plasma frequency is 2.89 eV in the ab plane and 1.00 along c, with a root mean square of 2.43. On their own k-mesh, these sums have 0.39 states per eV and atom at the Fermi level.", "The resistivity times λ is 24.2 × 10⁻¹⁶ Ω m² in the ab plane and 153 along c, with a harmonic mean of 33.6."]}, "run_times": {"this_property": ["r²SCAN+rVV10 single point with band energies (6 atoms, 375 k-points, bands at 69 k-points): 14 s on 4 vCPUs (AMD EPYC).", "r²SCAN+rVV10 single point with band energies, 4 runs (6 atoms, 375 k-points): from 10 s (bands at 192 k-points) to 13 s (bands at 415 k-points) on 16 vCPUs (AMD EPYC), summing to 43 s.", "BoltzTraP2, band interpolation and Boltzmann transport, 3 runs (6 atoms, 4 bands): from 2 s (69 irreducible k-points) to 4 s (415 irreducible k-points) on 4 vCPUs (Intel Xeon), summing to 8 s.", "Together these used 13 vCPU-minutes."]}}